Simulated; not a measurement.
{"formula": "Mg12PtIn3", "space_group": "P4/mmm", "property": "electric field gradients and quadrupole couplings", "method": {"name": "r²SCAN", "program": "dft", "known_error": "In our tests on 74 crystals, 83 quadrupole couplings of various elements lay typically 10% from the measured ones, and within 25% four times in five, though small ones can be far off."}, "notes": ["Spin–orbit coupling is left out, which can move the gradients at and beside Pt and In. In our tests it moved some heavy elements' by next to nothing, and Bi's in Bi₂Se₃ by over half."], "caution": "Some of these results are doubtful; see the notes after them.", "values": {"sites": null}, "structure": {"cell": {"a": 4.399, "c": 17.34}, "sites": [["Mg", "1a", 0, 0, 0], ["Mg", "1b", 0, 0, 0.5], ["Mg", "2g", 0, 0, 0.2385], ["Mg", "4i", 0, 0.5, 0.1073], ["Mg", "4i", 0, 0.5, 0.3694], ["Pt", "1c", 0.5, 0.5, 0], ["In", "1d", 0.5, 0.5, 0.5], ["In", "2h", 0.5, 0.5, 0.2401]], "relaxed_in": "r²SCAN", "starting_structure": "a calculated one from the Alexandria database"}, "ground_state": {"method": "r²SCAN", "program": "dft", "energy_above_hull_meV_per_atom": 37, "magnetic_order": "none"}, "notes_on_the_results": {"notes": ["The gradients are for atoms at rest. Vzz is the tensor's principal value of largest size, in 10²¹ V/m², and η its asymmetry. A site's number counts its element's sites in the structure's order. None is given as a value, since a gradient at Pt didn't settle.", "The gradient at Pt didn't settle, since its Vzz of about +1.33 changes by 1.11 on a coarser mesh of k-points.", "Vzz at other sites: Mg1 +0.17, Mg2 −0.08, Mg3 −0.24, Mg4 −0.39, Mg5 −0.27, In1 +0.81, In2 +2.32. Vzz at Mg1 and In1 is unsure, since it changes much with the k-points.", "At another element's site that isn't called unsure, a coarser mesh of k-points may change the gradient by up to a quarter, or by 0.04 × 10²¹ V/m² where it is small."]}, "run_times": {"this_property": ["r²SCAN single point with electric field gradients (16 atoms, 600 k-points, 800 eV cutoff): 38 s on 16 vCPUs (AMD EPYC).", "r²SCAN single point with electric field gradients (16 atoms, 256 k-points, 800 eV cutoff): 73 s on 4 vCPUs (AMD EPYC).", "Together these used 15 vCPU-minutes."]}}